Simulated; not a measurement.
{"formula": "NiSi2", "space_group": "Fm-3m", "property": "a calculation that gave no result", "of": {"calculation": "a search for hops in a learned potential", "settings": {"ion": "Si", "by": "vacancy"}}, "method": {"name": "a search for hops in a learned potential, for the crystal as relaxed in r²SCAN", "program": "UPET 0.3.1, and the DFT code"}, "structure": {"cell": {"a": 5.384}, "sites": [["Ni", "4a", 0, 0, 0], ["Si", "8c", 0.25, 0.25, 0.25]], "relaxed_in": "r²SCAN", "starting_structure": "a measured one from the Crystallography Open Database"}, "ground_state": {"method": "r²SCAN", "program": "dft", "energy_above_hull_meV_per_atom": 0, "magnetic_order": "none"}, "notes_on_the_results": {"notes": ["No barrier is given for Si by vacancies, since the lowest path that was found between Si's own sites needs a hop of 2.69 Å, while Ni's lie 2.33 Å from them, so that a cycle of jumps through those, which isn't tried, may be lower. So DFT had no sound path to calculate. The search ran in the learned potential PET-MAD, in a supercell of 48 atoms that repeats every 9.3 Å, with the crystal's lattice held. The vacancy and its saddles were then relaxed again in a cell of 192 atoms (15.2 Å), whose energies are given. Energies are counted from the vacancy's lowest form. The lowest hop is one of 2.69 Å along ⟨100⟩, with its saddle at 1.48 eV. Of 2 candidate hops, 1 was followed to a saddle. As the potential relaxes them, without DFT, the hops that it followed to a saddle cross the crystal in all three directions at 1.48 eV, which fails a check and may be far off. That figure doesn't count as a value. Every barrier, place, length and energy here, but the perfect crystal's, comes from structures that the learned potential relaxed and DFT didn't. Within one search, any second potential only recalculates the energies, with no atom moved, and its figures aren't given here."]}, "run_times": {"this_calculation": ["The learned potential PET-MAD, relaxations and nudged elastic bands for a vacancy's hops (47 atoms, at least 1 path, minima and saddles relaxed again with 191 atoms): 78 s on 16 vCPUs (Intel Xeon)."]}}